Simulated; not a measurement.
{"formula": "K2NaPuF8", "space_group": "I4/mmm", "property": "Bader charges", "method": {"name": "r²SCAN+U (U = 1 eV on Pu), with Bader's analysis of the density", "program": "our DFT code", "known_error": "In our tests on over 100 crystals, our DFT code's and VASP's mean charges of an element differed by 0.01 e in the median, and by about 0.3 e at most, in perchlorates, where our DFT code's match a calculation with all the electrons."}, "notes": ["A Bader charge is not an oxidation state: in a salt it's usually smaller, and in an alloy it also counts how the atoms share the space.", "Our own script averages the atoms' charges, and gives any maximum of the density on a bond between two like atoms of a non-metal or metalloid to those atoms.", "The values leave out spin–orbit coupling.", "The remaining notes are on the crystal's structure and ground state.", "With spin–orbit coupling a gap in r²SCAN+U is usually too narrow, so it needn't be nearer the real one than the gap without.", "r²SCAN+U can choose the wrong magnetic order, or give one to a crystal that really has none."], "caution": "The crystal's structure or ground state is in some doubt; see the notes after the results.", "structure": {"cell": {"a": 5.557, "c": 12.05}, "sites": [["K", "4d", 0, 0.5, 0.25], ["Na", "2a", 0, 0, 0], ["Pu", "2b", 0, 0, 0.5], ["F", "16m", 0.2275, 0.2275, 0.3964]], "relaxed_in": "r²SCAN+U (U = 1 eV on Pu)", "starting_structure": "a calculated one, made by putting other elements into a structure from the Materials Project or the Crystallography Open Database and relaxing it with the learned potential PET-OMat"}, "values": {"mean_charges_e": {"K": 0.9, "Na": 0.92, "Pu": 2.98, "F": -0.71}, "mean_basin_volumes_Å3": {"K": 18.1, "Na": 8.9, "Pu": 13.9, "F": 15.1}}, "ground_state": {"method": "r²SCAN+U", "program": "our DFT code", "energy_above_hull_meV_per_atom": 16, "magnetic_order": "ferromagnetic", "kind_of_order_is_decided_in_this_method": false}, "notes_on_the_results": {"notes": ["The basins leave out 3% of the cell, where the density is under 0.001 electrons per bohr³.", "The remaining notes are on the crystal's structure and ground state.", "The ground state's moments on plutonium are the spins alone, without the orbital moments that spin–orbit coupling brings. The real moments on plutonium, and their order, may be quite different, or they may vanish.", "The magnetic order is undecided, since the lowest states are too close to rank with confidence.", "The gap depends on the order: in r²SCAN+U and on the same k-points, another state, with opposed spins and no net moment, has a gap that is 0.09 eV wider."]}, "run_times": {"this_property": ["Our DFT code, r²SCAN+U single point with Bader charges (12 atoms, 256 k-points, spin-polarised): 50 s on 4 vCPUs (Intel Xeon)."]}}